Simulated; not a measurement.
{"formula": "Li6Zr6HCl18", "space_group": "P1", "property": "surface energy and band edges", "of": {"face": "(2 -1 2)", "terminations": ["4 Cl (out of Li5Zr5HCl16), with Zr at 0.32 Å, Li5Zr4HCl12 (out of Li5Zr5HCl16) at 2.53 Å and LiCl2 at 2.75 Å beneath it as cut", "ZrCl4 (out of Li5Zr5HCl16), with LiCl2 at 2.30 Å, Li5Zr5HCl12 (out of Li5Zr5HCl16) at 2.55 Å and Zr at 4.73 Å beneath it as cut"]}, "method": {"name": "r²SCAN on a slab", "program": "dft"}, "notes": ["The cut isn't flat, but goes round some atoms.", "The cut breaks 9.4 Li–Cl (2.42 to 2.85 Å) and 1.6 Zr–Cl (2.69 to 2.72 Å) bonds per nm², for the two new faces together.", "The slab's two sides differ, so its energy and stress are their means, and any pair of numbers is in the order of the terminations.", "The slab is bare and stoichiometric. A learned potential (PET-OMat) chose its cut and starting positions, from which r²SCAN relaxed it, with its middle held.", "The remaining notes are on the crystal's structure and ground state.", "r²SCAN can choose the wrong magnetic order, or give one to a crystal that really has none."], "caution": "Some of these results are doubtful; see the notes after them.", "values": {"mean_surface_energy_J_per_m2": null, "ionisation_energy_eV": null, "electron_affinity_eV": null}, "structure": {"cell": {"a": 8.899, "b": 9.686, "c": 9.702, "alpha": 110.86, "beta": 107.85, "gamma": 107.77}, "sites": [["Li", "1a", 0, 0, 0], ["Li", "1a", 0.0671, 0.5179, 0.693], ["Li", "1a", 0.2531, 0.372, 0.4439], ["Li", "1a", 0.3321, 0.8987, 0.1466], ["Li", "1a", 0.4472, 0.822, 0.5247], ["Li", "1a", 0.8816, 0.0698, 0.626], ["Zr", "1a", 0.4097, 0.3533, 0.8415], ["Zr", "1a", 0.504, 0.3111, 0.1606], ["Zr", "1a", 0.641, 0.6765, 0.2137], ["Zr", "1a", 0.688, 0.2208, 0.9347], ["Zr", "1a", 0.8284, 0.5843, 0.9829], ["Zr", "1a", 0.9142, 0.5366, 0.2982], ["H", "1a", 0.6702, 0.4378, 0.0778], ["Cl", "1a", 0.0349, 0.7494, 0.8838], ["Cl", "1a", 0.1045, 0.2546, 0.5785], ["Cl", "1a", 0.136, 0.7068, 0.2302], ["Cl", "1a", 0.1928, 0.1841, 0.9122], ["Cl", "1a", 0.2226, 0.635, 0.5644], ["Cl", "1a", 0.2945, 0.1443, 0.2615], ["Cl", "1a", 0.3541, 0.6056, 0.9695], ["Cl", "1a", 0.4063, 0.0852, 0.6575], ["Cl", "1a", 0.4552, 0.5494, 0.3347], ["Cl", "1a", 0.5064, 0.0332, 0.0178], ["Cl", "1a", 0.5617, 0.5028, 0.7143], ["Cl", "1a", 0.5986, 0.9395, 0.3773], ["Cl", "1a", 0.7314, 0.9541, 0.7703], ["Cl", "1a", 0.7666, 0.3929, 0.4319], ["Cl", "1a", 0.8192, 0.8592, 0.1245], ["Cl", "1a", 0.8765, 0.3454, 0.8122], ["Cl", "1a", 0.9206, 0.8065, 0.4879], ["Cl", "1a", 0.9765, 0.2883, 0.1739]], "relaxed_in": "r²SCAN", "starting_structure": "a calculated one from the Materials Project", "slab": {"atoms": 186, "thickness_A": 15.5, "surface_cell": {"a": 15.04, "b": 18.32, "gamma": 67.3}}}, "ground_state": {"method": "r²SCAN", "program": "dft", "energy_above_hull_meV_per_atom": 8, "magnetic_order": "ferromagnetic", "kind_of_order_is_decided_in_this_method": false}, "notes_on_the_results": {"notes": ["More than 3.5 Å below the face, neighbouring atoms move 0.5 Å against each other as the slab relaxes, so it may no longer be a piece of this crystal. So its figures are unreliable, and none is given as a value.", "The remaining notes are on the crystal's structure and ground state.", "The crystal's relaxation began in space group R-3 with 31 atoms in the primitive cell, and didn't keep that symmetry.", "In r²SCAN, a gap as narrow as this crystal's is often half the real one, or less."], "on_the_method": {"known_error": "None applies, since it gives no value."}}, "run_times": {"this_property": ["The learned potential PET-OMat, first guess at the structure, which DFT may not use (31 atoms): 10 s on 4 vCPUs (AMD EPYC).", "The learned potential PET-OMat, screening and relaxations of candidate slabs, 8 runs: from 11 s (at most 96 atoms) to 6.7 min (at most 200 atoms, 12 faces) on 16 vCPUs (AMD EPYC), summing to 21 min.", "r²SCAN single point, 25 runs (spin-polarised): from 51 s (31 atoms, 52 k-points) to 15 min (124 atoms, 12 k-points, cell with vacuum) on 16 vCPUs, summing to 2.6 h.", "r²SCAN single point, 5 runs (186 atoms, 12 k-points, spin-polarised, cell with vacuum): 14 to 31 min each on 32 vCPUs (Intel Xeon), summing to 1.8 h.", "r²SCAN relaxation in a fixed cell, 6 runs (124 atoms, 4 k-points, spin-polarised, cell with vacuum): from 11 min (12 steps) to 22 min (13 steps) on 16 vCPUs (AMD EPYC), summing to 96 min.", "r²SCAN relaxation in a fixed cell, 7 runs (spin-polarised, cell with vacuum): from 11 min (186 atoms, 4 k-points, 8 steps) to 18 min (186 atoms, 6 k-points, 8 steps) on 32 vCPUs, summing to 97 min.", "r²SCAN single point with band energies (186 atoms, 12 k-points, bands at 10 k-points, spin-polarised, cell with vacuum): 29 min on 32 vCPUs (Intel Xeon).", "r²SCAN single point with band energies, 7 runs (spin-polarised): from 28 s (31 atoms, 18 k-points, bands at 1 k-point) to 18 min (186 atoms, 4 k-points, bands at 10 k-points, cell with vacuum) on 16 vCPUs (AMD EPYC), summing to 83 min.", "HSE06 single point with band energies (31 atoms, 18 k-points, bands at 3 k-points, spin-polarised): 1.8 min on 32 vCPUs (AMD EPYC).", "Together these used 219 vCPU-hours.", "These runs were for 8 cuts of its faces together."]}}